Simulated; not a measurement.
{"formula": "InSnTe2", "space_group": "R-3m", "property": "plasma frequency and Fermi velocity", "method": {"name": "r²SCAN+rVV10", "program": "The DFT code and BoltzTraP2 26.3.1", "known_error": "In our tests on 28 metals, its plasma frequencies missed the measured ones by 13% in the median and were mostly too high, most of all in the magnets Fe and FeSn, at 1.7 and 2.6 times the measured."}, "notes": ["BoltzTraP2 interpolated the bands from 169 irreducible k-points. The sums over the Fermi surface are at 300 K, without spin–orbit coupling. The plasma frequency is Drude's, unscreened. All electrons are taken to have one mean free path λ, which isn't calculated. Correlations that make electrons heavier are left out."], "values": {"plasma_frequency_eV": 4.7, "rms_fermi_velocity_1e5_m_per_s": 7.94, "resistivity_times_mean_free_path_1e-16_ohm_m2": 19.0, "lowest_plasma_frequency_eV": 4.59, "highest_plasma_frequency_eV": 4.91, "resistivity_times_mean_free_path_along_best_axis_1e-16_ohm_m2": 17.5, "resistivity_times_mean_free_path_along_worst_axis_1e-16_ohm_m2": 19.8}, "structure": {"cell": {"a": 4.411, "c": 21.816}, "sites": [["In", "3a", 0, 0, 0], ["Sn", "3b", 0, 0, 0.5], ["Te", "6c", 0, 0, 0.251]], "relaxed_in": "r²SCAN+rVV10", "starting_structure": "a calculated one from the Materials Project"}, "ground_state": {"method": "r²SCAN+rVV10", "program": "dft", "energy_above_hull_meV_per_atom": 40, "magnetic_order": "none"}, "notes_on_the_results": {"notes": ["The plasma frequency is 4.59 eV in the ab plane and 4.91 along c, with a root mean square of 4.70. On their own k-mesh, these sums have 0.41 states per eV and atom at the Fermi level.", "The resistivity times λ is 19.8 × 10⁻¹⁶ Ω m² in the ab plane and 17.5 along c, with a harmonic mean of 19.0."]}, "run_times": {"this_property": ["r²SCAN+rVV10 single point with band energies, 3 runs (4 atoms, 392 k-points): from 7 s (bands at 88 k-points) to 18 s (bands at 320 k-points) on 4 vCPUs (Intel Xeon 6975P-C), summing to 34 s.", "BoltzTraP2, band interpolation and Boltzmann transport, 2 runs (4 atoms, 2 bands): 5 s (169 irreducible k-points) and 7 s (88 irreducible k-points) on 4 vCPUs.", "Together these used 3.1 vCPU-minutes."]}}